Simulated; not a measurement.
{"formula": "BaGeSe3", "space_group": "P2_1/c", "property": "refractive index and optical absorption", "method": {"name": "r²SCAN+rVV10 by independent particles, moved to HSE06's gap, without excitons, local fields, phonons or spin–orbit coupling", "program": "dft", "known_error": "In our tests on 54 crystals with direct gaps over 1.2 eV, it missed the refractive index measured below the gap by 3% on average, while Abbe numbers were about a quarter too high, and absorption near the edge was often only half the measured."}, "notes": ["The onsets share the error of HSE06's gap. In our tests on 150 semiconductors to which it gave 1 to 4 eV, HSE06 missed the measured gap by 0.3 eV on average, and was up to about 1 eV too narrow in ionic ones.", "Coordinates of k are in the reciprocal axes of the conventional cell.", "The remaining notes are on the crystal's structure and ground state.", "The gap in r²SCAN+rVV10 is typically 20 to 30% too narrow, by our tests."], "caution": "The crystal's structure or ground state is in some doubt; see the notes after the results.", "structure": {"cell": {"a": 15.626, "b": 6.057, "c": 13.96, "beta": 116.18}, "sites": [["Ba", "4e", 0.136, 0.2391, 0.1087], ["Ba", "4e", 0.3633, 0.7447, 0.4726], ["Ge", "4e", 0.0749, 0.6465, 0.3054], ["Ge", "4e", 0.4254, 0.15, 0.7323], ["Se", "4e", 0.0839, 0.2522, 0.8213], ["Se", "4e", 0.1056, 0.7474, 0.4785], ["Se", "4e", 0.1822, 0.7364, 0.2383], ["Se", "4e", 0.3191, 0.2406, 0.5589], ["Se", "4e", 0.3955, 0.2497, 0.8757], ["Se", "4e", 0.4157, 0.7489, 0.2373]], "relaxed_in": "r²SCAN+rVV10", "starting_structure": "a guess, made by putting other elements into another crystal's structure, and relaxing or resizing it with learned potentials"}, "values": {"refractive_index_at_long_wavelengths": 2.51, "electronic_permittivity": 6.32, "refractive_index_at_589_nm": 2.74, "refractive_index_at_589_nm_by_polarisation": {"perpendicular to the bc plane": 2.61, "along b": 2.62, "along c": 2.98}, "birefringence_at_long_wavelengths": 0.247, "birefringence_at_589_nm": 0.365, "abbe_number": null, "onset_of_direct_absorption_at_1_per_μm_eV": 2.72, "onset_above_band_gap_eV": 0.22, "onset_of_direct_absorption_at_10_per_μm_eV": 2.93, "direct_absorption_at_589_nm_per_μm": 0, "efficiency_of_an_ideal_solar_cell_0.5_μm_thick_by_direct_absorption_percent": 8.1}, "ground_state": {"method": "r²SCAN+rVV10", "program": "dft", "energy_above_hull_meV_per_atom": 0, "magnetic_order": "none"}, "notes_on_the_results": {"notes": ["Every transition is moved up by 0.58 eV, which makes the least direct gap 2.61 eV, as in HSE06. The band gap in HSE06 is 2.50 eV, and without phonons nothing is absorbed between the two.", "The transition across r²SCAN+rVV10's least direct gap, at a point near k = (0.08, 0.42, −0.16), is weak: its Kane energy 2|p|²/m is 0.05 eV, as a mean over polarisations. The first transition at that point whose mean Kane energy is 1 eV or more lies 1.03 eV higher.", "The polarisations' onsets lie close together: their spread, from where one reaches 1 per μm to where all do, is 0.07 eV.", "Up to 10 eV, the mean ε₂, smoothed by 0.1 eV, has peaks of 5.7 at 3.7 eV and 9.9 at 5.8 eV.", "The mean index rises by 0.2676 from 656 to 486 nm, for an Abbe number of 6.5, which doesn't count, since the crystal absorbs at or near those wavelengths.", "Sunlight (AM1.5G) offers 6.2 mA/cm² above the band gap of 2.50 eV, of which a film 500 nm thick on a mirror, with no reflection at its front, absorbs 4.0 by direct transitions. With only the radiative loss of a perfect absorber with that gap, a film's efficiency would be 8.1%.", "The remaining notes are on the crystal's structure and ground state.", "Learned potentials relaxed some other structures of this formula and put them higher, and DFT didn't calculate them, so one may still be lower."]}, "run_times": {"this_property": ["HSE06 single point with band energies (40 atoms, 9 k-points, bands at 3 k-points): 49 s on 32 vCPUs (AMD EPYC).", "r²SCAN+rVV10 single point with independent-particle optics (40 atoms, 18 k-points, 535 bands, k·p interpolation between the k-points): 1.8 min on 16 vCPUs (AMD EPYC).", "r²SCAN+rVV10 single point with independent-particle optics (40 atoms, 18 k-points, 1 k-point for the optics, 114 empty bands): 73 s on 16 vCPUs (Intel Xeon).", "Together these used 75 vCPU-minutes."]}}